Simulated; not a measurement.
{"property": "adsorption energy", "adsorbate": "Hthd", "adsorbate_name": "2,2,6,6-tetramethyl-3,5-heptanedione (enol)", "adsorbate_formula": "C11H20O2", "surface": "bare Cu(111)", "series": ["Adsorption of the β-diketones on bare Cu(111), changing the end groups", "Adsorption of Hthd on the close-packed faces of bare metals, changing the metal", "Adsorption of Hthd on the metals, nitrides and oxides that meet in selective deposition, changing the surface"], "definition": "The energy of the slab with one adsorbate, less those of the relaxed clean slab and the free adsorbate, so that a negative one means binding. It has no zero-point, thermal or spin–orbit term.", "method": "Plane-wave PAW DFT, with a dipole correction and Gaussian smearing of 0.2 eV, extrapolated to none. r²SCAN+rVV10 relaxed the slabs at a cutoff of 570 eV with a shifted 2×2 mesh, and their energies are single points with a shifted 3×3 mesh. rev-vdW-DF2 and vdW-DF2 each relaxed the lowest structure and its references again, with no search of its own (so a looser form may be lower in it) and with the slab scaled to its own lattice, at 510 eV (570 for vdW-DF2). The free adsorbate is in a box, at Γ with 0.01 eV of smearing, relaxed from a conformer that the learned potential OrbMol chose. The DFT code's cutoffs are the middle of a smooth edge, and its single points have its search for lower electronic states. The slab's runs have no spin.", "slab": "The slab was cut from the bulk crystal, with 4 atomic layers. The lowest 2 are held at the bulk's places. Its pattern was then repeated in a wider cell. Its cell has 108 Cu, and one adsorbate on one side, which is 0.67 per nm².", "search": "The learned potential PET-MAD with D3 and another learned potential proposed poses from 240 starts and 48 further moves. DFT took a few steps in 10 trials, and went on to relax 4. The search was for the whole molecule, and didn't look for its reactions, whose products may lie much lower. Starts were put in contact, so a barrier may lie between the gas and a structure here.", "known_errors": "Against 16 measured energies of NH₃ and small organic molecules on Cu, Ag, Au and Pt, r²SCAN+rVV10 failed our check. It missed them by 0.22 eV on average (31% of their mean), always binding too strongly, and changes between like cases by 0.22 eV (42%). The other methods' errors in the energies were 11% in rev-vdW-DF2, 34% in vdW-DF2 and 55% in RPBE (4 cases). Against the RPA on its own structures, on Cu, Ru, Mo and TiN, r²SCAN+rVV10 bound molecules more strongly by 0.42 eV on average (44%, in 38 cases), and atoms and radicals by 0.45 eV (12%, in 17). rev-vdW-DF2 did so by 21% and 13%. In 70 random cases, two searches that were at least as thorough as this one differed by over 0.05 eV in five (by up to 1.2 eV, or about 50%), and in a sixth only one of them found a minimum with the molecule whole. So a lower structure is missed in a few per cent or more. In 25 cases, 1.3 to 2 times the area moved the energy by 0.02 eV on average (1%), and 0.19 at most. On ten metallic faces two more held layers moved CO's and O's energies by 0.06 eV on average (2%), and by 0.13 at most.", "adsorption_energy_eV": {"r²SCAN+rVV10": -1.02, "rev-vdW-DF2": -0.74, "vdW-DF2": -0.66}, "agreement": "The 3 functionals agree on the sign. They span 0.36 eV, or 35% of r²SCAN+rVV10's value.", "log10_of_the_desorption_rate_per_s": {"about": "Only an estimate, which takes the binding energy for the barrier. Its prefactor of 1e16 per second is assumed, and could be off by two or three powers of ten. Each 0.1 eV of error in the energy is about another, and r²SCAN+rVV10 mostly binds too strongly, so the true rate is probably higher, and may lie outside the range. A reaction may come first.", "150 °C": {"r²SCAN+rVV10": 4, "range_over_the_functionals": [4, 8]}, "300 °C": {"r²SCAN+rVV10": 7, "range_over_the_functionals": [7, 10]}}, "in_r²SCAN+rVV10": {"geometry": {"about": "A bond here is a distance within 0.4 Å of the sum of two covalent radii, or 0.3 Å with H.", "binding": "1 of its O is bonded to 1 Cu of the surface.", "bonds_to_the_surface": {"adsorbate O (which had bonds to 1 C) to surface Cu": {"ang": [2.34], "bond_index_ICOBI": [0.07]}}, "height_of_its_lowest_O_over_the_outermost_Cu_ang": 2.45, "its_most_changed_bonds_free_and_adsorbed_ang": {"C–O": [[1.252, 1.269], [1.316, 1.319]], "C–C": [[1.431, 1.42], [1.526, 1.536], [1.537, 1.528], [1.528, 1.525]], "O–H": [[1.03, 1.02]]}, "largest_move_in_the_slab_but_for_H_ang": {"Cu": 0.11}, "shortest_distance_to_its_periodic_images_ang": 4.95}, "parts_of_the_energy_eV": {"straining_the_slab": 0.04, "straining_the_adsorbate": 0.12, "between_its_periodic_images_without_the_slab": -0.01, "joining_the_two_in_those_shapes": -1.17}, "rVV10's_term_within_the_whole_eV": -0.76, "bader_charges_e": {"net_on_the_adsorbate's_atoms": -0.08, "at_its_closest_bonds_before_and_after": {"adsorbate O (which had bonds to 1 C)": [-1.19, -1.22], "surface Cu": [-0.03, 0.12]}}, "dipole_of_the_free_adsorbate_debye": 2.77, "work_function_clean_and_covered_eV": [4.94, 3.86], "d_band_centre_of_the_clean_site_from_the_fermi_level_eV": {"Cu": -2.6}, "other_relaxed_structures": [{"binding": "1 of its O is bonded to 1 Cu of the surface.", "closest_bonds": ["adsorbate O (which had bonds to 1 C) to surface Cu, 2.32 Å"], "energy_from_the_same_zero_eV": -0.99}], "structure": {"about": "In Å, from the slab's nearest atom, with z along the outward normal.", "cell_ang": [[13.081, 0.0, 0.0], [-6.541, 11.329, 0.0], [0.0, 0.0, 30.0]], "adsorbate": ["C -2.23 -1.90 3.55", "C -1.66 -0.52 3.88", "C -0.26 -0.38 3.31", "C -1.60 -0.34 5.41", "C -2.58 0.56 3.31", "O -2.13 1.39 2.47", "C -3.92 0.66 3.78", "C -4.70 1.75 3.48", "O -4.23 2.71 2.71", "C -6.09 1.97 4.04", "C -5.98 2.07 5.58", "C -6.97 0.77 3.67", "C -6.71 3.25 3.50", "H -3.23 -2.06 3.97", "H -1.57 -2.68 3.94", "H -2.31 -2.04 2.46", "H 0.16 0.61 3.50", "H -0.26 -0.52 2.22", "H 0.40 -1.14 3.74", "H -2.58 -0.49 5.88", "H -1.23 0.65 5.68", "H -0.91 -1.09 5.83", "H -4.30 -0.09 4.46", "H -3.29 2.41 2.46", "H -5.33 2.89 5.87", "H -6.98 2.24 5.99", "H -5.59 1.15 6.01", "H -7.98 0.92 4.06", "H -7.05 0.67 2.58", "H -6.59 -0.17 4.07", "H -7.71 3.38 3.91", "H -6.80 3.21 2.41", "H -6.11 4.13 3.74"], "nearest_atoms_of_the_slab": ["Cu 0.00 0.00 0.00", "Cu -2.19 1.27 0.13", "Cu -6.57 3.79 0.00", "Cu -2.20 -1.27 -0.01", "Cu -4.39 2.53 0.02", "Cu -6.57 1.26 0.00", "Cu -0.01 -2.52 0.00", "Cu -2.20 -3.77 0.01", "Cu -2.19 3.81 -0.01", "Cu -8.74 0.01 0.01", "Cu -8.74 2.53 0.01", "Cu -4.38 -2.51 0.01", "Cu -6.56 -1.25 0.02", "Cu 2.17 -1.25 0.01", "Cu 0.00 2.54 0.01", "Cu -4.37 5.06 0.01", "Cu -8.74 5.05 0.02", "Cu -4.39 0.00 0.01", "Cu 2.17 1.27 0.01"]}}, "as_the_other_functionals_relaxed_it": {"rev-vdW-DF2": {"lattice_longer_by_percent": 1.3, "binding": "Its O is near enough to the surface's Cu for a long or partial bond.", "distance_from_its_O_to_Cu_ang": 2.67}, "vdW-DF2": {"lattice_longer_by_percent": 5.4, "binding": "No atom of it is within bonding distance of the surface, and it has no ordinary hydrogen bond.", "distance_from_its_O_to_Cu_ang": 3.04}}, "orbital_levels_from_the_vacuum_eV": {"about": "An empty level within 1.2 eV of the vacuum is left out.", "r²SCAN+rVV10": {"free_adsorbate": {"highest_filled": -6.02, "lowest_empty": -1.98}}}, "runs_below": "They are those on the slab with its adsorbate, and any that ran out of memory. The references' had like inputs, and are left out with their warnings. The first steps were stopped after six on purpose, which the DFT code can call a failure.", "run_times": ["relaxations with a learned potential, and not DFT (141 atoms): 53 s on one shared H100.", "search for poses with the learned potential PET-MAD-S 1.6.0 and D3 (141 atoms): 2,308 s on 16 vCPUs (AMD EPYC).", "r²SCAN+rVV10 first steps from several poses in the DFT code, 3 runs (141 atoms): 1,370 to 3,040 s each on 8 vCPUs (AMD EPYC).", "r²SCAN+rVV10 relaxation, 4 runs (141 atoms): 1,324 to 2,718 s each on 8 vCPUs (AMD EPYC).", "r²SCAN+rVV10 single point, 2 runs (141 atoms): 529 to 1,121 s each on 16 vCPUs (AMD EPYC).", "rev-vdW-DF2 relaxation (141 atoms): 1,153 s on 8 vCPUs (AMD EPYC).", "rev-vdW-DF2 single point (141 atoms): 137 s on 16 vCPUs (AMD EPYC).", "run in the DFT code that needed more memory: 209 s on 8 vCPUs (AMD EPYC).", "vdW-DF2 relaxation (141 atoms): 891 s on 16 vCPUs (AMD EPYC).", "vdW-DF2 single point (141 atoms): 161 s on 32 vCPUs (AMD EPYC)."]}